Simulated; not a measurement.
{"formula": "Ga2ZrCl6", "space_group": "P2_1/c", "property": "Bader charges", "method": {"name": "r²SCAN+rVV10, with Bader's analysis of the density", "program": "our DFT code", "known_error": "In our tests on over 100 crystals, our DFT code's and VASP's mean charges of an element differed by 0.01 e in the median, and by about 0.3 e at most, in perchlorates, where our DFT code's match a calculation with all the electrons."}, "notes": ["A Bader charge is not an oxidation state: in a salt it's usually smaller, and in an alloy it also counts how the atoms share the space.", "Our own script averages the atoms' charges, and gives any maximum of the density on a bond between two like atoms of a non-metal or metalloid to those atoms.", "The remaining notes are on the crystal's structure and ground state.", "The gap of a halide in r²SCAN+rVV10 is typically 25 to 35% too narrow, by our tests."], "caution": "The crystal's structure or ground state is in some doubt; see the notes after the results.", "structure": {"cell": {"a": 6.769, "b": 7.345, "c": 11.56, "beta": 123.8}, "sites": [["Ga", "4e", 0.2922, 0.0976, 0.7724], ["Zr", "2a", 0, 0, 0], ["Cl", "4e", 0.148, 0.0234, 0.2492], ["Cl", "4e", 0.2301, 0.7173, 0.0499], ["Cl", "4e", 0.3446, 0.1805, 0.0419]], "relaxed_in": "r²SCAN+rVV10", "starting_structure": "a calculated one from the Alexandria database"}, "values": {"mean_charges_e": {"Ga": 0.78, "Zr": 2.43, "Cl": -0.67}, "mean_basin_volumes_Å3": {"Ga": 22.8, "Zr": 11.6, "Cl": 30.2}}, "ground_state": {"method": "r²SCAN+rVV10", "program": "our DFT code", "energy_above_hull_meV_per_atom": 44, "magnetic_order": "none"}, "notes_on_the_results": {"notes": ["The remaining notes are on the crystal's structure and ground state.", "The crystal's relaxation moved far from the starting structure."]}, "run_times": {"this_property": ["Our DFT code, r²SCAN+rVV10 single point with Bader charges (18 atoms, 90 k-points): 15 s on 16 vCPUs (AMD EPYC)."]}}